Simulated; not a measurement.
{"formula": "Cu2ZnSiSeS3", "space_group": "Cm", "property": "surface energy and band edges", "of": {"face": "(0 0 1)", "terminations": ["half a plane of Cu, with 2 S at 1.27 Å beneath it as cut", "half a plane of Cu, with Se at 1.38 Å beneath it as cut"]}, "method": {"name": "r²SCAN on a slab, with HSE06 for the band edges that are marked so", "program": "dft", "known_error": "In our tests on ten faces, ionisation energies were on average 0.4 eV off in HSE06 and 0.8 in r²SCAN, and up to 1.1 and 1.7 too low (MgO), and seven faces' affinities 0.3 and 0.4 eV off on average, and up to 0.9 and 1.2; the surface energy is untested."}, "notes": ["The cut leaves half of one plane on each side, and a face that ends in a whole plane can have very different values.", "The cut breaks 10.7 Cu–S (2.28 Å) and 3.6 Cu–Se (2.42 Å) bonds per nm², for the two new faces together.", "The slab's two sides differ, so its energy and stress are their means, and any pair of numbers is in the order of the terminations.", "The slab is bare and stoichiometric. A learned potential (PET-OMat) chose its cut and starting positions, from which r²SCAN relaxed it, with its middle held. A reconstruction may have been missed.", "The remaining notes are on the crystal's structure and ground state.", "r²SCAN puts Cu's and Ag's filled d levels too high, so such a compound's gap is typically 0.6 to 1.1 eV too narrow, and can close."], "caution": "Some of these results are doubtful; see the notes after them.", "structure": {"cell": {"a": 7.52, "b": 7.457, "c": 6.494, "beta": 125}, "sites": [["Cu", "4b", 0, 0.2341, 0], ["Zn", "2a", 0.4942, 0, 0.4802], ["Si", "2a", 0.9834, 0, 0.4815], ["Se", "2a", 0.3543, 0, 0.7406], ["S", "2a", 0.8759, 0, 0.7255], ["S", "4b", 0.3677, 0.2673, 0.2394]], "relaxed_in": "r²SCAN", "starting_structure": "a calculated one from the Open Quantum Materials Database", "slab": {"atoms": 32, "thickness_A": 21.3, "surface_cell": {"a": 5.29, "b": 5.29, "gamma": 90.5}}}, "values": {"mean_surface_energy_J_per_m2": 0.47, "ionisation_energy_eV": [4.87, 4.59], "electron_affinity_eV": [3.43, 3.15], "ionisation_energy_hse06_eV": [5.45, 5.11], "electron_affinity_hse06_eV": [3.18, 2.83], "mean_tensile_surface_stress_averaged_over_directions_N_per_m": -0.2, "outer_atoms_move_out_from_slab_middle_A": [{"Cu": -0.97}, {"Cu": -1.07}]}, "ground_state": {"method": "r²SCAN", "program": "dft", "energy_above_hull_meV_per_atom": 10, "magnetic_order": "none"}, "notes_on_the_results": {"notes": ["Relaxing moves Cu atoms by up to 1.1 Å, so the values are of a face that has rearranged, and may no longer end as it was cut."]}, "run_times": {"this_property": ["The learned potential PET-OMat, first guess at the structure, which DFT may not use (8 atoms): 8 s on 4 vCPUs (AMD EPYC).", "The learned potential PET-OMat, screening and relaxations of candidate slabs, 3 runs (at most 128 atoms): from 33 s (1 face) to 3.2 min (14 faces) on 16 vCPUs, summing to 4.9 min.", "r²SCAN single point, 9 runs: from 11 s (16 atoms, 72 k-points) to 1.9 min (80 atoms, 12 k-points, cell with vacuum) on 16 vCPUs (AMD EPYC), summing to 6.6 min.", "r²SCAN single point, 5 runs: from 11 s (8 atoms, 80 k-points) to 60 s (24 atoms, 16 k-points, cell with vacuum) on 4 vCPUs (AMD EPYC), summing to 2.3 min.", "r²SCAN relaxation in a fixed cell, 6 runs (cell with vacuum): from 23 s (24 atoms, 16 k-points, 4 steps) to 95 s (80 atoms, 6 k-points, 7 steps) on 16 vCPUs (AMD EPYC), summing to 4.5 min.", "r²SCAN single point with band energies, 3 runs (cell with vacuum): from 57 s (40 atoms, 16 k-points, bands at 20 k-points) to 3.5 min (80 atoms, 12 k-points, bands at 17 k-points) on 16 vCPUs (AMD EPYC), summing to 5.7 min.", "r²SCAN single point with band energies, 2 runs (8 atoms, bands at 1 k-point): 9 s (60 k-points) and 12 s (100 k-points) on 4 vCPUs (AMD EPYC).", "HSE06 single point with band energies (8 atoms, 100 k-points, bands at 3 k-points): 23 s on 16 vCPUs (AMD EPYC).", "HSE06 single point, 3 runs (cell with vacuum): from 4.9 min (24 atoms, 4 k-points) to 26 min (48 atoms, 4 k-points) on 16 vCPUs (AMD EPYC), summing to 36 min.", "Together these used 16 vCPU-hours.", "These runs were for 3 cuts of its faces together."]}}